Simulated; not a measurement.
{"formula": "HfFeGa", "space_group": "Amm2", "property": "magnetic moments under pressure", "method": {"name": "r²SCAN, from cells of slightly less and more volume with the shape and atoms relaxed, at 0 K", "program": "dft", "known_error": "In our tests of r²SCAN on three strongly magnetic metals, the net moment's fall with pressure was within 12% of the measured one in two of them, but three times too small in YFe₂, and in 29 crystals whose d ln m/d ln V was 1 or more, another meta-GGA found no magnetic order in half, and typically differed by a factor of two in the rest."}, "notes": ["The values leave out spin–orbit coupling.", "The remaining notes are on the crystal's structure and ground state.", "r²SCAN puts the magnetic metals Cr, Fe and Co too low in energy beside many of their compounds, so one that has been made can seem unstable, most of all where that element is among its competing phases.", "r²SCAN can give a metal moments that are too large, or that the real one lacks, and can choose the wrong order."], "structure": {"cell": {"a": 8.332, "b": 5.077, "c": 8.74}, "sites": [["Hf", "4c", 0.1788, 0, 0], ["Hf", "4c", 0.3075, 0, 0.3352], ["Fe", "2a", 0, 0, 0.4995], ["Fe", "2b", 0.5, 0, 0.8344], ["Fe", "4d", 0, 0.2379, 0.2569], ["Ga", "4c", 0.2412, 0, 0.6746], ["Ga", "4e", 0.5, 0.2427, 0.0784]], "relaxed_in": "r²SCAN", "starting_structure": "a calculated one from the Alexandria database"}, "values": {"log_moment_slope_with_log_volume": 1.36, "hydrostatic_bulk_modulus_GPa": 138}, "ground_state": {"method": "r²SCAN", "program": "dft", "energy_above_hull_meV_per_atom": 28, "magnetic_order": "ferrimagnetic"}, "notes_on_the_results": {"notes": ["With 2% less and more volume (steps of 0.02 in ln V), and the shape and atoms relaxed, in the same magnetic order, the pressure changes by +2.89 and −2.64 GPa, which is a bulk modulus of 138 GPa. Each 1% of volume changes a by 0.36%, b by 0.33% and c by 0.31%.", "The integral of the spin density's size, which is 1.05 μB per atom, changes by −2.74% when squeezed and by +2.69% when stretched, so d ln m/d ln V is 1.36. The net moment changes by −0.007 and +0.008 μB per formula unit."]}, "run_times": {"this_property": ["r²SCAN relaxation in a fixed cell, 6 runs (12 atoms, 500 k-points, spin-polarised): from 1.9 min to 4.3 min (both of those: 3 steps) on 16 vCPUs (Intel Xeon), summing to 18 min."]}}